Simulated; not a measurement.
{"material": "amorphous SiO₂/largely crystalline HfO₂ with an oxide layer of 75% Zr and 25% Pb", "family": "dipole layers between amorphous silica and largely crystalline hafnia", "design": {"dopant": "Zr", "codopant": "Pb", "share": 25}, "added_cations_1e14_per_cm2": {"Pb": 1.81, "Zr": 5.44}, "method": "Learned potentials made this structure. NEP89 quenched the two films, and PET-MAD relaxed them, and then, with every mass set to 25 u, melted the middle of the stack at 5000 K, held it at 3200 K for 4.5 ps, cooled it to 1400 K in 9 ps and then to 100 K, and relaxed it. r²SCAN at 500 eV (PAW, Γ point, dipole correction) then relaxed it for up to 12 steps, towards 0.12 eV/Å. Atoms tagged 0 stayed where the potentials put them, and those tagged 2 moved as one body. The undoped stacks' and crystalline oxides' values were calculated beforehand in the DFT code, with the same PAW files. A threshold shift is the vacuum step of a blank, which is the same stack with a layer of HfO₂, less this stack's.", "check_against_measurements": "This method missed its check: for six elements, differences between mean shifts were 0.32 V off, where 0.25 was allowed and predicting no change gives 0.44. That supports a large change's direction, and not its size. The other quantities are unchecked. No measured shift was compared for Pb. No measured shift was compared for Zr.", "limits": "There is no silicon channel, gate metal or fixed charge, and the layer was put at the interface by hand. The potentials have no explicit long-range electrostatics. PET-MAD's energies favour large dipoles more than r²SCAN's do, so it probably exaggerates differences between layers. The slab's free faces can set its gap. The melt's height is fixed by an assumed volume for each oxide, which the added thickness mostly repeats.", "note": "This is one small glass. Its step scatters from glass to glass by 0.6 to 1.2 V, depending on the layer, so only the mean of many is a prediction. A state's shares are as the DFT code divides it among the atoms, and another division would give other shares.", "zero_of_the_shifts": "The blank only adds HfO₂ to HfO₂, which should shift nothing, yet its vacuum step lies 0.26 ± 0.05 V from that of the stack with no layer, for an unknown cause. So the zero of these shifts is unsure by about that much, and those from the blank were mostly more negative than the measured ones. This layer's mean shift is negative from the blank and positive from the stack with no layer, so the calculation doesn't show which way it moves a threshold.", "threshold_shift_of_all_cells_V": {"mean": -0.246, "standard_error": 0.059, "cells": 128, "mean_from_the_stack_with_no_layer": 0.019}, "r2SCAN": {"vacuum_step_hafnia_less_silica_eV": -1.167, "slab_gap_eV": 4.356, "highest_filled_state_shares": {"O": 0.89, "Si": 0.02, "Hf": 0.02, "Zr": 0.01, "Pb": 0.07}, "lowest_empty_state_shares": {"O": 0.39, "Si": 0.01, "Hf": 0.16, "Zr": 0.22, "Pb": 0.23}, "threshold_shift_V": -0.674, "largest_force_left_eV_per_angstrom": 0.101, "dopants": {"Pb": {"effective_coordination_number": 3.37, "oxygen_bond_angstrom": 2.35, "share_of_its_oxygens_on_Si": 0.5, "share_of_its_oxygens_on_Hf": 0.17}, "Zr": {"effective_coordination_number": 4.72, "oxygen_bond_angstrom": 2.046, "share_of_its_oxygens_on_Si": 0.2, "share_of_its_oxygens_on_Hf": 0.68}}, "Si_O_Si_bridges": 44, "oxygens_on_one_Si": 8, "O_O_bonds": 0}, "structure_from_the_learned_potentials": {"cell_angstrom": [10.5, 10.5, 30.0], "elements": "O Si O Si O O Si Si O Si O Si O O O O Si O O O O Si Si O O O Si O O O O O Si O O O O Si O O O O Si O O Si Si Si O O O Si O O Si O O O O O O Si Si O O O O O Si Si Si Si O Hf O O Hf O O O Hf Hf O O O Hf O Hf O Hf O O Hf O O O O Hf O O O O O Hf Hf O O Hf Hf O O Hf Hf O Hf O O Hf O O O O O O O O Hf O Hf O Hf O O O O O O Hf O O O Hf Hf Hf Zr Zr O O Zr O Zr O O Zr O O O Pb O O Zr O O O O Pb", "tags": "0011100001111100010101111001100101010111011010111111001101100000000000111122222221121211112122221211111121212222222221211112222111221212111121111111111111111111111111", "positions_angstrom": [[10.264, 2.8, 5.74], [2.263, 7.018, 7.284], [4.633, 5.947, 12.664], [6.598, 0.012, 12.589], [2.549, 5.971, 11.195], [3.798, 2.827, 8.529], [10.419, 5.594, 7.78], [8.931, 3.667, 6.249], [3.517, 6.931, 6.281], [5.841, 5.686, 13.69], [4.467, 1.148, 10.421], [3.632, 2.531, 10.131], [7.715, 3.966, 11.492], [3.664, 8.436, 11.23], [2.628, 7.058, 8.865], [5.298, 7.05, 8.105], [6.586, 6.3, 8.697], [7.442, 10.065, 13.894], [7.691, 7.498, 8.762], [8.854, 6.395, 10.836], [1.378, 5.684, 7.101], [0.6, 1.637, 14.679], [3.61, 9.368, 12.612], [9.202, 2.376, 10.238], [0.37, 0.239, 11.176], [4.754, 1.205, 6.588], [3.985, 2.627, 6.925], [6.775, 1.924, 9.809], [1.553, 2.6, 15.633], [5.816, 10.239, 8.558], [1.142, 0.468, 6.37], [4.477, 8.125, 16.673], [9.658, 3.0, 8.81], [2.672, 0.18, 12.388], [2.437, 2.69, 6.376], [0.848, 1.902, 13.104], [10.167, 6.987, 8.556], [7.548, 5.567, 11.337], [4.136, 3.834, 10.971], [6.598, 10.042, 11.015], [7.506, 3.908, 5.462], [1.184, 8.203, 10.762], [5.903, 0.553, 9.93], [3.308, 9.922, 7.68], [1.034, 0.207, 15.306], [5.055, 7.336, 6.518], [0.392, 9.486, 10.175], [9.043, 7.463, 9.616], [6.391, 5.781, 10.215], [7.259, 1.57, 12.338], [9.363, 8.973, 10.062], [3.493, 4.952, 12.034], [1.452, 8.335, 6.776], [1.031, 9.946, 8.777], [2.579, 7.421, 10.479], [2.144, 2.178, 10.722], [5.306, 8.948, 6.294], [2.84, 4.144, 13.249], [7.194, 6.073, 12.827], [5.923, 6.235, 5.652], [10.247, 4.506, 8.962], [1.723, 9.815, 7.355], [6.281, 4.722, 6.224], [6.855, 5.044, 7.713], [4.933, 3.802, 6.296], [8.547, 2.899, 7.632], [9.44, 5.187, 6.559], [0.447, 2.175, 8.225], [0.943, 2.064, 6.655], [4.836, 10.209, 7.253], [1.525, 1.153, 11.825], [7.748, 2.432, 11.001], [2.201, 5.143, 18.802], [1.01, 9.169, 19.223], [0.68, 6.446, 24.474], [0.674, 8.888, 24.536], [9.429, 2.5, 24.113], [2.425, 6.495, 22.515], [4.175, 6.445, 24.473], [2.426, 1.248, 22.531], [2.425, 7.741, 24.105], [1.751, 0.896, 17.138], [6.654, 1.969, 16.019], [9.426, 9.22, 22.722], [0.187, 7.409, 18.491], [5.928, 2.5, 24.113], [5.66, 8.064, 18.987], [5.751, 1.279, 20.409], [9.422, 9.229, 19.69], [2.361, 6.444, 20.363], [5.923, 6.499, 22.515], [9.498, 1.785, 15.032], [0.679, 5.083, 22.997], [2.426, 3.966, 22.716], [7.677, 8.888, 24.538], [0.677, 3.645, 24.532], [0.869, 7.891, 20.878], [9.426, 7.744, 24.106], [5.054, 10.1, 12.989], [0.628, 5.317, 20.869], [7.633, 7.724, 20.515], [4.175, 2.361, 19.625], [4.17, 0.171, 20.987], [9.59, 7.1, 20.446], [4.176, 10.335, 23.014], [1.785, 2.657, 18.264], [9.429, 6.496, 22.519], [0.402, 4.022, 19.244], [7.678, 10.336, 23.016], [5.928, 3.971, 22.718], [7.678, 1.203, 24.49], [2.427, 2.498, 24.114], [0.676, 10.335, 23.014], [9.43, 3.966, 22.714], [7.68, 5.082, 22.995], [0.68, 1.201, 24.49], [4.175, 8.886, 24.534], [9.69, 1.057, 20.143], [4.178, 1.2, 24.489], [6.547, 2.593, 18.951], [4.165, 5.661, 20.893], [8.036, 10.221, 17.284], [0.83, 0.042, 20.892], [5.928, 9.224, 22.726], [7.68, 3.645, 24.528], [5.927, 1.252, 22.531], [5.926, 7.742, 24.105], [9.154, 2.844, 19.181], [7.479, 9.241, 18.966], [9.285, 5.507, 19.136], [4.176, 5.082, 22.997], [2.426, 9.221, 22.723], [7.341, 5.036, 20.784], [9.428, 1.247, 22.533], [7.659, 0.358, 20.595], [7.675, 6.448, 24.468], [5.715, 0.078, 18.727], [2.498, 1.526, 20.406], [0.711, 2.528, 20.611], [2.958, 8.095, 19.423], [4.176, 3.643, 24.53], [7.644, 4.271, 18.869], [4.073, 9.306, 18.206], [5.963, 6.502, 20.387], [2.247, 4.373, 16.85], [7.976, 0.559, 15.576], [2.998, 8.539, 13.861], [5.914, 5.483, 18.592], [2.144, 7.931, 15.59], [4.139, 3.535, 16.566], [5.13, 2.11, 17.491], [3.847, 0.678, 16.917], [5.997, 6.491, 15.068], [9.657, 6.458, 17.085], [7.852, 5.016, 16.911], [2.658, 6.081, 15.99], [0.196, 7.363, 15.653], [8.022, 3.915, 14.916], [5.888, 4.098, 14.073], [0.133, 0.493, 18.371], [6.046, 6.824, 17.034], [2.566, 0.137, 19.002], [2.015, 9.176, 17.214], [0.199, 4.67, 17.121], [7.83, 7.638, 17.509], [4.097, 2.645, 14.209]]}, "structure_after_r2SCAN": {"cell_angstrom": [10.5, 10.5, 30.0], "elements": "O Si O Si O O Si Si O Si O Si O O O O Si O O O O Si Si O O O Si O O O O O Si O O O O Si O O O O Si O O Si Si Si O O O Si O O Si O O O O O O Si Si O O O O O Si Si Si Si O Hf O O Hf O O O Hf Hf O O O Hf O Hf O Hf O O Hf O O O O Hf O O O O O Hf Hf O O Hf Hf O O Hf Hf O Hf O O Hf O O O O O O O O Hf O Hf O Hf O O O O O O Hf O O O Hf Hf Hf Zr Zr O O Zr O Zr O O Zr O O O Pb O O Zr O O O O Pb", "tags": "0011100001111100010101111001100101010111011010111111001101100000000000111122222221121211112122221211111121212222222221211112222111221212111121111111111111111111111111", "positions_angstrom": [[10.264, 2.8, 5.74], [2.263, 7.018, 7.284], [4.69, 5.973, 12.576], [6.712, 0.005, 12.514], [2.565, 5.998, 11.202], [3.798, 2.827, 8.529], [10.419, 5.594, 7.78], [8.931, 3.667, 6.249], [3.517, 6.931, 6.281], [5.899, 5.658, 13.58], [4.543, 1.177, 10.429], [3.676, 2.536, 10.118], [7.784, 3.982, 11.448], [3.737, 8.464, 11.108], [2.628, 7.058, 8.865], [5.298, 7.05, 8.105], [6.586, 6.3, 8.697], [7.612, 10.009, 13.75], [7.691, 7.498, 8.762], [8.9, 6.4, 10.806], [1.378, 5.684, 7.101], [0.742, 1.706, 14.56], [3.724, 9.388, 12.491], [9.245, 2.353, 10.234], [0.404, 0.231, 11.176], [4.754, 1.205, 6.588], [3.985, 2.627, 6.925], [6.819, 1.96, 9.767], [1.776, 2.607, 15.471], [5.816, 10.239, 8.558], [1.142, 0.468, 6.37], [4.704, 8.193, 16.478], [9.658, 3.0, 8.81], [2.758, 0.185, 12.316], [2.437, 2.69, 6.376], [0.956, 1.971, 12.988], [10.167, 6.987, 8.556], [7.6, 5.576, 11.296], [4.155, 3.848, 10.948], [6.721, 10.072, 10.937], [7.506, 3.908, 5.462], [1.218, 8.213, 10.772], [5.962, 0.583, 9.902], [3.308, 9.922, 7.68], [1.103, 0.251, 15.159], [5.055, 7.336, 6.518], [0.41, 9.48, 10.179], [9.05, 7.478, 9.601], [6.414, 5.772, 10.207], [7.322, 1.586, 12.305], [9.381, 8.976, 10.061], [3.525, 4.971, 12.011], [1.452, 8.335, 6.776], [1.031, 9.946, 8.777], [2.608, 7.435, 10.463], [2.186, 2.152, 10.64], [5.306, 8.948, 6.294], [2.922, 4.166, 13.247], [7.259, 6.11, 12.77], [5.923, 6.235, 5.652], [10.247, 4.506, 8.962], [1.723, 9.815, 7.355], [6.281, 4.722, 6.224], [6.855, 5.044, 7.713], [4.933, 3.802, 6.296], [8.547, 2.899, 7.632], [9.44, 5.187, 6.559], [0.447, 2.175, 8.225], [0.943, 2.064, 6.655], [4.836, 10.209, 7.253], [1.594, 1.141, 11.758], [7.788, 2.448, 10.972], [2.459, 5.154, 18.59], [1.246, 9.187, 19.0], [0.94, 6.498, 24.235], [0.935, 8.94, 24.296], [9.69, 2.552, 23.873], [2.686, 6.548, 22.276], [4.436, 6.497, 24.233], [2.687, 1.3, 22.292], [2.686, 7.794, 23.865], [1.978, 0.911, 16.934], [6.857, 1.94, 15.782], [9.687, 9.272, 22.483], [0.44, 7.413, 18.273], [6.189, 2.552, 23.874], [5.895, 8.095, 18.786], [6.016, 1.316, 20.172], [9.667, 9.237, 19.456], [2.612, 6.472, 20.131], [6.184, 6.552, 22.275], [9.654, 1.923, 14.911], [0.939, 5.135, 22.758], [2.687, 4.018, 22.476], [7.938, 8.94, 24.298], [0.938, 3.697, 24.292], [1.118, 7.922, 20.661], [9.687, 7.796, 23.866], [5.167, 10.098, 12.886], [0.879, 5.358, 20.638], [7.887, 7.742, 20.287], [4.438, 2.382, 19.376], [4.435, 0.215, 20.742], [9.845, 7.126, 20.209], [4.437, 10.387, 22.774], [2.05, 2.664, 18.084], [9.69, 6.548, 22.279], [0.652, 4.045, 19.036], [7.939, 10.388, 22.776], [6.189, 4.023, 22.479], [7.939, 1.255, 24.251], [2.688, 2.55, 23.874], [0.937, 10.387, 22.775], [9.691, 4.018, 22.474], [7.941, 5.134, 22.755], [0.941, 1.253, 24.251], [4.436, 8.938, 24.294], [9.941, 1.102, 19.925], [4.439, 1.252, 24.25], [6.803, 2.62, 18.708], [4.419, 5.697, 20.658], [8.292, 10.26, 17.09], [1.086, 0.083, 20.663], [6.189, 9.276, 22.486], [7.941, 3.697, 24.289], [6.188, 1.304, 22.292], [6.187, 7.794, 23.865], [9.406, 2.873, 18.969], [7.735, 9.258, 18.752], [9.537, 5.521, 18.906], [4.437, 5.134, 22.757], [2.686, 9.273, 22.483], [7.6, 5.06, 20.555], [9.688, 1.299, 22.293], [7.917, 0.389, 20.372], [7.936, 6.5, 24.229], [5.972, 0.113, 18.497], [2.744, 1.565, 20.162], [0.962, 2.571, 20.408], [3.197, 8.112, 19.19], [4.437, 3.695, 24.29], [7.898, 4.29, 18.64], [4.312, 9.356, 18.015], [6.22, 6.524, 20.166], [2.5, 4.373, 16.652], [8.214, 0.562, 15.38], [3.164, 8.516, 13.718], [6.164, 5.502, 18.382], [2.412, 7.886, 15.454], [4.36, 3.481, 16.303], [5.364, 2.104, 17.275], [4.073, 0.676, 16.696], [6.061, 6.412, 14.97], [9.9, 6.449, 16.871], [8.111, 5.029, 16.694], [3.023, 6.07, 15.846], [0.481, 7.302, 15.454], [8.153, 3.919, 14.689], [5.987, 4.061, 13.856], [0.377, 0.532, 18.173], [6.257, 6.875, 16.87], [2.806, 0.157, 18.788], [2.234, 9.209, 17.008], [0.464, 4.67, 16.913], [8.072, 7.655, 17.307], [4.254, 2.583, 14.013]]}, "run_times": ["melt and quench of 2 cells with the learned potential PET-MAD, 64 runs (166 atoms): 2,293 to 5,320 s each on 4 vCPUs (AMD EPYC, Intel Xeon).", "r²SCAN relaxation, 128 runs (166 atoms): 128 to 1,080 s each on 16 vCPUs (AMD EPYC, Intel Xeon).", "HSE06 single point, 4 runs (166 atoms): 468 to 737 s each on 16 vCPUs (AMD EPYC, Intel Xeon)."]}